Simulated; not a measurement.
{"formula": "C30H24CoN8O10", "space_group": "P-1", "property": "Bader charges", "method": {"name": "r²SCAN+rVV10, with Bader's analysis of the density", "program": "our DFT code", "known_error": "In our tests on over 100 crystals, our DFT code's and VASP's mean charges of an element differed by 0.01 e in the median, and by about 0.3 e at most, in perchlorates, where our DFT code's match a calculation with all the electrons."}, "notes": ["Sites are numbered by element in the order of the structure's list, and are given only where an element's atoms differ by 0.05 e or more.", "A Bader charge is not an oxidation state: in a salt it's usually smaller, and in an alloy it also counts how the atoms share the space.", "Our own script averages the atoms' charges, and gives any maximum of the density on a bond between two like atoms of a non-metal or metalloid to those atoms.", "The remaining notes are on the crystal's structure and ground state.", "r²SCAN+rVV10 can choose the wrong magnetic order, or give one to a crystal that really has none."], "caution": "The crystal's structure or ground state is in some doubt; see the notes after the results.", "values": {"mean_charges_e": {"Co": 1.49, "C": 0.42, "O": -1.23, "N": -0.95, "H": 0.24}, "charges_of_unlike_sites_e": {"C1": 0.52, "C2": 0.02, "C3": 0.37, "C4": 0.53, "C5": 0.01, "C6": 1.71, "C7": 0.47, "C8": -0.01, "C9": -0.01, "C10": 0.01, "C11": 0.46, "C12": 0.51, "C13": 0.02, "C14": 1.76, "C15": 0.0, "O1": -1.26, "O2": -1.17, "O3": -1.2, "O4": -1.26, "O5": -1.29, "N1": -1.27, "N2": -0.45, "N3": -1.39, "N4": -0.66, "H1": 0.14, "H2": 0.1, "H3": 0.1, "H4": 0.14, "H5": 0.64, "H6": 0.66, "H7": 0.07, "H8": 0.09, "H9": 0.56, "H10": 0.09, "H11": 0.13, "H12": 0.11}, "mean_basin_volumes_Å3": {"Co": 7.4, "C": 9.3, "O": 15.8, "N": 13.7, "H": 4.8}}, "structure": {"cell": {"a": 8.642, "b": 9.522, "c": 9.723, "alpha": 95.85, "beta": 114.15, "gamma": 106.35}, "sites": [["Co", "1a", 0, 0, 0], ["C", "2i", 0.0013, 0.2828, 0.1453], ["C", "2i", 0.009, 0.3891, 0.2578], ["C", "2i", 0.036, 0.3572, 0.4008], ["C", "2i", 0.0468, 0.1203, 0.3062], ["C", "2i", 0.0623, 0.2227, 0.4272], ["C", "2i", 0.1639, 0.2546, 0.9073], ["C", "2i", 0.3402, 0.8665, 0.4962], ["C", "2i", 0.337, 0.3799, 0.948], ["C", "2i", 0.3544, 0.5249, 0.0103], ["C", "2i", 0.3792, 0.7542, 0.4337], ["C", "2i", 0.4072, 0.7873, 0.7284], ["C", "2i", 0.4357, 0.6532, 0.5221], ["C", "2i", 0.4473, 0.6719, 0.6731], ["C", "2i", 0.4652, 0.2011, 0.8616], ["C", "2i", 0.4833, 0.3545, 0.9368], ["O", "2i", 0.0167, 0.2641, 0.8171], ["O", "2i", 0.1824, 0.1521, 0.9815], ["O", "2i", 0.1968, 0.9607, 0.1538], ["O", "2i", 0.3128, 0.1226, 0.7495], ["O", "2i", 0.3959, 0.8348, 0.0847], ["N", "2i", 0.0164, 0.1488, 0.1666], ["N", "2i", 0.0399, 0.4547, 0.5228], ["N", "2i", 0.3549, 0.882, 0.6406], ["N", "2i", 0.4737, 0.5441, 0.4547], ["H", "2i", 0.0053, 0.5046, 0.7637], ["H", "2i", 0.0216, 0.6966, 0.9673], ["H", "2i", 0.0559, 0.0113, 0.3195], ["H", "2i", 0.091, 0.1972, 0.5393], ["H", "2i", 0.1313, 0.8671, 0.1773], ["H", "2i", 0.2826, 0.9331, 0.1219], ["H", "2i", 0.2429, 0.545, 0.0227], ["H", "2i", 0.2999, 0.9495, 0.4363], ["H", "2i", 0.332, -0.0245, 0.6876], ["H", "2i", 0.3676, 0.7421, 0.3176], ["H", "2i", 0.414, 0.8098, 0.8427], ["H", "2i", 0.5123, 0.4048, 0.2574]], "relaxed_in": "r²SCAN+rVV10", "starting_structure": "a measured one from the Crystallography Open Database"}, "ground_state": {"method": "r²SCAN+rVV10", "program": "our DFT code", "energy_above_hull_meV_per_atom": 250, "magnetic_order": "ferromagnetic", "kind_of_order_is_decided_in_this_method": false}, "notes_on_the_results": {"notes": ["The remaining notes are on the crystal's structure and ground state.", "Its volume ends 10% smaller than in the measured structure from which it began. The calculation leaves out thermal and zero-point expansion.", "An atom of Co has a shortest bond of 1.90 Å, against 2.07 in the starting structure. So it may have ended in a lower spin state than the real crystal's, and then the structure, moments and gap aren't the real one's.", "In r²SCAN+rVV10, a gap as narrow as this crystal's is often half the real one, or less."]}, "run_times": {"this_property": ["Our DFT code, r²SCAN+rVV10 single point with Bader charges (73 atoms, 72 k-points, spin-polarised): 4.7 min on 16 vCPUs (AMD EPYC)."]}}